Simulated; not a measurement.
{"formula": "Sr4Sn5Ge2", "space_group": "P2/m", "property": "plasma frequency and Fermi velocity", "method": {"name": "r²SCAN", "program": "The DFT code and BoltzTraP2 26.3.1", "known_error": "In our tests on 28 metals, its plasma frequencies missed the measured ones by 13% in the median and were mostly too high, most of all in the magnets Fe and FeSn, at 1.7 and 2.6 times the measured."}, "notes": ["BoltzTraP2 interpolated the bands from 3456 irreducible k-points. The sums over the Fermi surface are at 300 K, without spin–orbit coupling. The plasma frequency is Drude's, unscreened. All electrons are taken to have one mean free path λ, which isn't calculated. Correlations that make electrons heavier are left out."], "structure": {"cell": {"a": 7.751, "b": 4.841, "c": 8.935, "beta": 91.24}, "sites": [["Sr", "2m", 0.2554, 0, 0.6088], ["Sr", "2m", 0.2809, 0, 0.1368], ["Sn", "1b", 0, 0.5, 0], ["Sn", "2n", 0.0676, 0.5, 0.3461], ["Sn", "2n", 0.3734, 0.5, 0.8726], ["Ge", "2n", 0.4199, 0.5, 0.3765]], "relaxed_in": "r²SCAN", "starting_structure": "a calculated one from the Alexandria database"}, "values": {"plasma_frequency_eV": 3.19, "rms_fermi_velocity_1e5_m_per_s": 5.24, "resistivity_times_mean_free_path_1e-16_ohm_m2": 26.9, "lowest_plasma_frequency_eV": 3.0, "highest_plasma_frequency_eV": 3.48, "resistivity_times_mean_free_path_along_best_axis_1e-16_ohm_m2": 25.0, "resistivity_times_mean_free_path_along_worst_axis_1e-16_ohm_m2": 29.4}, "ground_state": {"method": "r²SCAN", "program": "dft", "energy_above_hull_meV_per_atom": 54, "magnetic_order": "none"}, "notes_on_the_results": {"notes": ["The plasma frequency is 3.48 eV at 3° from [10−1], 3.07 at 11° from [101] and 3.00 along b, with a root mean square of 3.19. On their own k-mesh, these sums have 0.43 states per eV and atom at the Fermi level.", "The resistivity times λ is 25.0 × 10⁻¹⁶ Ω m² at 2° from [10−1], 26.6 along b and 29.4 at 6° from [101], with a harmonic mean of 26.9."]}, "run_times": {"this_property": ["r²SCAN single point with band energies, 10 runs (11 atoms, 144 k-points): from 13 s (bands at 70 k-points) to 3.1 min (bands at 1,728 k-points) on 16 vCPUs, summing to 7.3 min.", "BoltzTraP2, band interpolation and Boltzmann transport, 4 runs (11 atoms, 6 bands): from 3 s (70 irreducible k-points) to 8 s (1,281 irreducible k-points) on 4 vCPUs, summing to 20 s.", "BoltzTraP2, band interpolation and Boltzmann transport (11 atoms, 6 bands, 3,456 irreducible k-points): 28 s on 32 vCPUs (Intel Xeon).", "Together these used 2.2 vCPU-hours."]}}